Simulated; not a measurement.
{"formula": "AuSn2S", "space_group": "R-3m", "property": "electric field gradients and quadrupole couplings", "method": {"name": "r²SCAN", "program": "dft", "known_error": "These runs use's own PAW data, which differ from the ground state's."}, "notes": ["The gradients are for atoms at rest. Vzz is the tensor's principal value of largest size. A coupling is the size of eQVzz/h, for the isotope's tabulated quadrupole moment Q (Stone, IAEA, INDC(NDS)-0833, 2021).", "Spin–orbit coupling is left out, which can move the gradients at and beside Au and Sn. In our tests it moved some heavy elements' by next to nothing, and Bi's in Bi₂Se₃ by over half."], "caution": "Some of these results are doubtful; see the notes after them.", "values": {"sites": {"Au": {"Vzz_1e21_V_per_m2": -23.2, "asymmetry": 0.0, "Vzz_axis": "along c", "isotope": "197Au", "quadrupole_coupling_size_MHz": 307, "highest_NQR_line_MHz": 153}, "Sn": {"Vzz_1e21_V_per_m2": 1.62, "asymmetry": 0.0}, "S": {"Vzz_1e21_V_per_m2": 0.57, "asymmetry": 0.0, "isotope": "33S", "quadrupole_coupling_size_MHz": 0.95, "highest_NQR_line_MHz": 0.475}}}, "structure": {"cell": {"a": 3.834, "c": 21.564}, "sites": [["Au", "3a", 0, 0, 0], ["Sn", "6c", 0, 0, 0.2509], ["S", "3b", 0, 0, 0.5]], "relaxed_in": "r²SCAN", "starting_structure": "a calculated one from the Alexandria database"}, "ground_state": {"method": "r²SCAN", "program": "dft", "energy_above_hull_meV_per_atom": 102, "magnetic_order": "none"}, "notes_on_the_results": {"notes": ["By Löwdin's projections in the DFT code, Au's d orbitals hold 9.62 electrons, and dxy + dx²−y² − (dxz + dyz)/2 − dz² is +0.04, with z along the axis of Vzz. These counts move charge from anions to cations, so they compare only between sites with like neighbours, and to about 0.03 electron. A positive imbalance makes Vzz more positive, but uneven p orbitals, which aren't counted, often outweigh it.", "The gradient at Au is less sure than the known error says. Those of linear gold(I) were 11 to 38% too small, and those of square-planar gold(III) up to 1.9 mm/s off, most of all where the measured one is near zero.", "At Sn and S, a coarser mesh of k-points may change the gradient by up to a quarter, or by 0.04 × 10²¹ V/m² where it is small."]}, "run_times": {"this_property": ["r²SCAN single point with electric field gradients (4 atoms, 13,500 k-points): 2.2 min on 4 vCPUs (Intel Xeon).", "r²SCAN single point with electric field gradients on a coarser k-mesh as a check (4 atoms, 4,624 k-points): 68 s on 4 vCPUs (Intel Xeon).", "r²SCAN single point (4 atoms, 2,700 k-points): 17 s on 4 vCPUs (AMD EPYC).", "Together these used 15 vCPU-minutes."]}}